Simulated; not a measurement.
{"fragment": "chd", "formula": "C6H8", "covered_by": "Me-amd*, 5 in the cell, or 3.1 a nm²", "abbreviations": {"Me-amd": "N,N'-dimethylacetamidinate, C4H9N2", "chd": "1,3-cyclohexadiene, C6H8"}, "face": "Ru(0001)", "about": "Part of a network of reactions for the thermal atomic layer deposition of Ru on itself. The slab was cut from the crystal at rev-vdW-DF2's lattice (a = 2.711, c = 4.276 Å), and is 6.4 Å thick, with its lowest 50% of atoms held. In rev-vdW-DF2's tests of this slab with Cl, CO and an adatom, a finer k-mesh than the energies' moved an energy of adsorption by up to 0.01 eV (0.5%), a wider cell (where the site was the same) by 0.01 eV (0.6%), and more held layers by 0.07 eV (3.3%), where the percentages are of those energies' mean size.", "method": "Plane-wave PAW DFT in our DFT code. rev-vdW-DF2 made the structures and vibrations, from starts that learned potentials proposed, and r²SCAN+rVV10, optB88-vdW and RPBE are single points on those structures. optB88-vdW is close kin to rev-vdW-DF2, so their agreement shows little. RPBE has no dispersion, so it binds large fragments too weakly, to the slab and to each other. A star marks what is adsorbed. Energies are electronic, with no zero-point energy unless they say so. PET-MAD ran with D3 dispersion. The slab is Ru100, with its lowest 50 atoms held, in a cell of 1.59 nm² by 27.5 Å, with a dipole correction. Its k-mesh is 2×2 shifted for structures and 3×3 shifted for energies, which are extrapolated from a Gaussian smearing of 0.2 eV. Each energy had a search for lower electronic states. rev-vdW-DF2's also tested for a magnet, and the other methods have spin only where it found one. In a bond or a structure the slab's atoms are marked (s) and the layer's (l), and z is from the slab's highest atom under the layer alone. Atoms count as bonded within 1.22 times the sum of their covalent radii plus 0.1 Å, and hollows of different stacking aren't told apart. Wavenumbers are with the slab held still, so by the reduced mass the stretch of a bond to one of its atoms is too low, by up to about half where that atom is much the lighter. The layer is held still too, so the stretch of a heavy atom's bond to one of its light atoms can be several times too low. The layer's copies are spectators, and whatever the equation names is added to them. Every structure has that same count, which stay whole on the slab but are arranged anew, and its energy is taken against the layer alone, as its own search arranged it, which needn't be the lowest way. What is added can squeeze the spectators into the rest of a small cell, which can cost more than on a wide face at this coverage. Only a metal atom that is added, bare or in a complex, may bond to spectators, and not if one of its ligands is their like. Any other bond to one counts as another species, and so as another step. Whether such a layer would form, or last at a process's temperature, isn't tested here.", "the_layer_alone_in_rev-vdW-DF2": {"copies_by_their_bonds": {"N to 1 Ru (×2)": 3, "N to 1 Ru; N to 2 Ru": 2}}, "known_errors": ["Against 9 binding energies of H, O and small molecules on Ru, Rh and Ir, derived from measurements, the mean absolute error was 0.33 eV (29% of the mean size) in rev-vdW-DF2, 0.49 (43%) in r²SCAN+rVV10, 0.33 (29%) in optB88-vdW and 0.29 (25%) in RPBE. In rev-vdW-DF2, all of them were too strong. RPBE's error is mostly that of NH₃ and two alkanes, which it binds too weakly or not at all. In rev-vdW-DF2, 7 differences between them of over 0.2 eV (0.61 on average) were 25% off, and 100% had the right sign. So rev-vdW-DF2 missed our pass mark (0.2 eV and 25%, with differences under 50% off and 85% right in sign). Trends between faces are barely tested. No measured case had a halogen, a precursor or a large ligand, or was on Mo or a compound.", "That check is of clean faces. Among spectators only two values were checked, water's binding among O on Ru and CO's barrier to burning among O on Rh (with 0.44 of a layer, against the measured 0.5), and the mean absolute error was 0.18 eV (20% of the mean size) in rev-vdW-DF2, 0.33 (37%) in r²SCAN+rVV10, 0.18 (21%) in optB88-vdW and 0.27 (30%) in RPBE. These are too few for a pass.", "A lower arrangement may exist. A fragment that is no step's reactant has seldom had such a start.", "Of 161 random states and tops on covered faces, a search twice as long from another seed found one lower by over 0.1 eV for 29 (18%), by 1.12 eV at most, and only a higher one for 25. It found one for 1 of the 2 that had none.", "In 14 random cases with no spin in the narrower cells, VASP's r²SCAN+rVV10 gave the saddles' heights over their two ends within 0.008 eV of this program's on average (1.0% of their mean size), and 0.04 eV at worst."], "search": "The learned potential PET-MAD relaxed 73 starts, and then 32 changes to the lowest. Some were set aside, as it broke up (2 starts). Another learned potential relaxed the lowest again. DFT relaxed 4 of the proposed structures.", "reaction": "chd(g) → chd*", "its_energy_eV": {"covered": {"rev-vdW-DF2": -0.43, "r²SCAN+rVV10": -0.49, "optB88-vdW": -0.59, "RPBE": 0.2, "range": "0.79 eV, 185% of their mean size (0.16 eV without RPBE)", "signs": "differ, but only by RPBE's"}, "clean": {"rev-vdW-DF2": -2.48, "r²SCAN+rVV10": -2.89, "optB88-vdW": -2.29, "RPBE": -0.72}}, "rise_from_the_clean_face_eV": {"rev-vdW-DF2": 2.04, "r²SCAN+rVV10": 2.4, "optB88-vdW": 1.69, "RPBE": 0.92, "range": "1.48 eV, 84% of their mean size (0.71 eV without RPBE)", "signs": "agree"}, "in_rev-vdW-DF2": {"bonded": "it lies clear of the slab", "bonded_on_the_clean_face": "C to 1 Ru (×3); C to 2 Ru; H to 1 Ru", "bonds_to_the_slab_Å": "none, and the nearest contact is 4.65 Å", "own_bonds_Å": {"C1–C3": 1.46, "C3–C5": 1.35, "C5–C7": 1.5, "C7–C10": 1.53, "C1–C13": 1.35, "C10–C13": 1.51}, "bader_charge_e": 0.0, "bader_charges_e": {"C1": -0.04, "C3": -0.03, "C5": -0.04, "C7": 0.05, "C10": 0.05, "C13": -0.04}, "work_function_eV": {"the_layer_alone": 2.63, "with_it": 2.68}, "wavenumbers_cm-1": "25 41 52 60 68 90 227 296 463 514 555 652 731 749 846 918 936 952 954 985 1004 1047 1131 1145 1163 1224 1310 1311 1358 1396 1410 1419 1571 1638 2853 2869 2969 2988 3053 3062 3075 3084", "to_the_nearest_spectators_Å": ["H8–H(l) 2.30", "H14–H(l) 2.39", "H11–H(l) 2.54"], "structure_Å": "C1 0.00 0.00 6.55; H2 0.83 -0.62 6.90; C3 0.15 1.45 6.58; H4 1.14 1.88 6.74; C5 -0.93 2.25 6.44; H6 -0.84 3.33 6.52; C7 -2.30 1.63 6.29; H8 -2.99 2.33 5.79; H9 -2.72 1.46 7.31; C10 -2.23 0.31 5.53; H11 -3.20 -0.21 5.58; H12 -2.04 0.50 4.46; C13 -1.13 -0.56 6.07; H14 -1.22 -1.65 6.01; H(l) -3.83 2.59 3.67; H(l) -1.87 -2.13 3.76; H(l) -4.87 -0.69 3.72"}, "notes": ["Some of the clean face's values are from a cell of another width.", "chd* is bound differently on the clean face (C to 1 Ru (×3); C to 2 Ru; H to 1 Ru), so the two faces' values are of unlike states."], "run_times": ["a search for a fragment's layers with the learned potential PET-MAD (220 atoms): 5,787 s on 16 vCPUs (AMD EPYC).", "anneals by molecular dynamics, and relaxations with a learned potential, and not DFT (175 atoms): 136 s on one shared H100.", "relaxations with a learned potential, and not DFT, 2 runs (175 to 189 atoms): 3 s each on one shared H100.", "rev-vdW-DF2 relaxation of a slab in our DFT code, 8 runs (175 to 189 atoms): 212 to 2,107 s each on 16 vCPUs (AMD EPYC, Intel Xeon).", "rev-vdW-DF2 single point on a slab in our DFT code, with a search for lower electronic states, 2 runs (175 atoms): 83 to 777 s each on 16 vCPUs (AMD EPYC).", "a search for a fragment's poses with the learned potential PET-MAD (114 atoms): 1,292 s on 16 vCPUs (Intel Xeon).", "a search for a fragment's poses among spectators with the learned potential PET-MAD (189 atoms): 971 s on 16 vCPUs (AMD EPYC).", "a run of our DFT code that needed more memory, 2 runs (175 to 189 atoms): 310 to 427 s each on 16 vCPUs (AMD EPYC).", "rev-vdW-DF2 single point on a slab in our DFT code, with a search for lower electronic states, 2 runs (175 to 189 atoms): 627 to 1,927 s each on 32 vCPUs (AMD EPYC, Intel Xeon).", "r²SCAN+rVV10 single point on a slab in our DFT code, with a search for lower electronic states, 2 runs (175 to 189 atoms): 572 to 1,126 s each on 16 vCPUs (AMD EPYC, Intel Xeon).", "optB88-vdW single point on a slab in our DFT code, with a search for lower electronic states, 2 runs (175 to 189 atoms): 197 to 236 s each on 16 vCPUs (AMD EPYC, Intel Xeon).", "RPBE single point on a slab in our DFT code, with a search for lower electronic states, 2 runs (175 to 189 atoms): 195 to 417 s each on 16 vCPUs (Intel Xeon).", "rev-vdW-DF2 force constants of an adsorbate by finite differences in our DFT code, 3 runs (189 atoms): 978 to 1,823 s each on 16 vCPUs (AMD EPYC, Intel Xeon)."]}